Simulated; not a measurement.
{"material": "amorphous Si₇₉Al₂₁ oxynitride with 51% N", "nominal_atomic_percent": {"Al": 8.37, "N": 30.68, "O": 29.48, "Si": 31.47}, "how_its_cells_were_made": "The learned potential PET-MAD-S 1.6 cooled 6 melts of about 98 atoms (starting temperature 3900 to 4300 K) at 85 to 95 K/ps, with its pressure corrected to DFT's, to 45% of their starting temperature, and then to 300 K in a few ps. VASP, in r²SCAN+rVV10 without spin, then relaxed each glass's atoms and volume at 0 K. Springs kept the hot anions from pairing. So fast a quench leaves more disorder than a real glass has, and the composition may really crystallise or unmix.", "cell": "Number 2 of 6. One cell's values scatter about the glass's.", "atoms_in_the_cell": {"Al": 8, "N": 30, "O": 29, "Si": 31}, "structure": {"method": "A learned potential's quench, last relaxed in r²SCAN+rVV10 by our DFT code.", "cubic_cell_side_angstrom": 10.411, "positions_angstrom": {"Al": [[3.17, 2.77, 7.72], [10.28, 9.61, 4.68], [9.47, 6.8, 5.28], [2.24, 7.74, 5.61], [5.1, 8.29, 9.95], [8.7, 1.04, 7.02], [0.56, 1.53, 5.92], [3.96, 5.16, 5.36]], "N": [[9.69, 9.18, 3.01], [5.95, 2.14, 0.03], [9.45, 2.55, 6.33], [3.13, 9.37, 6.0], [3.4, 1.47, 3.86], [7.47, 0.1, 1.76], [6.46, 4.61, 8.99], [6.97, 3.8, 6.4], [6.1, 7.83, 3.36], [9.95, 9.52, 0.21], [4.14, 8.28, 8.4], [1.52, 9.52, 8.5], [8.15, 8.04, 5.71], [1.36, 7.39, 2.06], [9.13, 5.52, 6.6], [1.87, 0.43, 1.64], [0.6, 7.9, 4.88], [2.22, 6.89, 7.21], [9.67, 7.74, 8.17], [3.56, 9.22, 3.32], [8.86, 5.63, 9.73], [7.08, 1.7, 8.01], [9.5, 6.37, 3.51], [1.29, 0.42, 4.44], [3.44, 1.45, 9.06], [9.17, 3.99, 1.84], [1.89, 1.69, 7.08], [6.08, 6.89, 0.29], [6.24, 9.78, 9.87], [4.51, 0.56, 1.21]], "O": [[9.86, 1.49, 1.3], [7.15, 5.55, 2.37], [8.76, 1.7, 3.56], [7.89, 9.8, 7.72], [4.88, 3.21, 7.42], [3.56, 6.81, 4.71], [8.11, 7.87, 1.41], [4.57, 3.92, 4.31], [8.48, 4.16, 4.34], [6.13, 1.97, 3.14], [8.59, 3.03, 9.83], [3.53, 8.5, 0.68], [1.43, 7.46, 9.66], [5.01, 5.73, 6.66], [5.43, 1.63, 5.48], [7.14, 10.21, 4.47], [0.79, 1.29, 9.58], [0.73, 4.03, 0.13], [4.05, 6.69, 2.28], [5.58, 8.43, 5.82], [0.58, 5.09, 8.24], [3.26, 3.15, 0.69], [2.86, 5.72, 0.35], [9.88, 0.05, 6.2], [0.83, 2.69, 3.11], [7.11, 7.2, 8.26], [2.78, 4.28, 8.74], [5.32, 10.39, 7.35], [2.6, 4.41, 6.29]], "Si": [[9.7, 2.53, 2.51], [9.49, 4.22, 0.16], [0.25, 8.61, 9.33], [1.95, 0.78, 8.51], [0.49, 0.53, 0.56], [8.81, 9.31, 1.58], [5.89, 4.66, 7.39], [2.45, 8.05, 8.45], [7.14, 6.13, 9.57], [6.17, 0.51, 0.73], [8.58, 5.09, 3.01], [6.83, 8.6, 4.78], [0.17, 7.63, 3.12], [1.82, 1.4, 3.12], [2.98, 10.3, 4.6], [4.52, 9.04, 6.9], [2.33, 4.27, 10.37], [8.63, 3.99, 5.96], [6.77, 7.05, 1.88], [7.02, 2.98, 9.42], [6.5, 0.07, 8.41], [6.12, 2.38, 6.69], [3.33, 9.87, 1.71], [4.17, 1.88, 0.1], [2.01, 5.28, 7.55], [4.37, 7.68, 3.5], [4.85, 2.35, 4.09], [7.36, 0.89, 3.28], [8.18, 8.16, 7.41], [2.73, 7.0, 1.34], [9.65, 5.98, 8.18]]}}, "density": {"method": "The volume that VASP's r²SCAN+rVV10 gave after the learned potential's quench.", "known_error": "It was 4% from the measured density (root mean square) in 45 oxide glasses and dense films.", "g_per_cm3": 2.9}, "thermal_conductivity": {"method": "Calculated by the harmonic theory of Allen and Feldman, in r²SCAN+rVV10 without spin, by our plane-wave PAW DFT code. That relaxed the cell's atoms again at its volume, to 0.003 eV/Å, and found its force constants by perturbation theory, at 500 eV and Γ. They were interpolated to 4×4×4 wavevectors, with the long-ranged forces of the Born charges. A mode's diffusivity sums its couplings to the others by the heat flux, and we gave that sum's delta function a Gaussian's standard deviation of 1.8 meV, which is four spacings of the lower half of the modes. The modes have Bose–Einstein statistics, and the structure is frozen at every temperature. Anharmonicity, the long free paths of sound waves, any electrons' heat and a film's interfaces are left out.", "known_error": "It usually reads low, and it failed its check on films. For about 55 bulk oxide glasses at room temperature, it gave a median 0.8 of the measured value, and 0.65 to 1.1 for eight in ten. About a quarter of those were measured as diffusivities, which we multiplied by our own heat capacities. For 19 oxide and nitride films the median was 0.8 too, but that range was 0.5 to 1.6, and it predicted the changes between one laboratory's films no better than assuming none. In–Zn and In–Ga–Zn oxides read 0.45 to 0.75, and no oxide of Hf or Zr could be checked. Other temperatures are nearly unchecked, and the cold values can be much lower still, as Si₃N₄'s was at 100 K.", "cautions": ["Some of these results are doubtful; see the notes after them."], "at_300_k_w_per_m_k": 1.26, "along_x_y_and_z_at_300_k_w_per_m_k": [1.36, 1.22, 1.19], "by_temperature_w_per_m_k": {"100 K": 0.479, "150 K": 0.759, "200 K": 0.974, "250 K": 1.13, "300 K": 1.26, "400 K": 1.42, "500 K": 1.52, "600 K": 1.59}, "notes_on_the_results": {"cautions": ["In this cell, halving or doubling the Gaussian changes the value at 100 K by 14%."]}}, "dielectric_response": {"method": "Perturbation theory in r²SCAN+rVV10 by our DFT code, on a shifted 2×2×2 mesh, with the ions' part from the harmonic modes at Γ. One soft mode can dominate that part in a cell.", "known_error": "These weren't themselves checked against measurements. In 356 oxide cells both constants were a median 2% above those of a method in VASP, whose static constant erred by about 25% against measured oxides. That one was 1.6 to 1.8 times too high for five of nine films with much La or Zr, and only 0.4 to 0.6 of the four highest measured constants, those of Nb₂O₅, SrTa₂O₆, LaLuO₃ and a bismuth borate.", "electronic_dielectric_constant": 3.28, "static_dielectric_constant": 6.91, "mean_born_charges_e": {"Al": 2.7, "N": -2.25, "O": -1.9, "Si": 3.26}}, "run_times": ["r²SCAN+rVV10 relaxation, perturbation theory with a field and Allen–Feldman sums in our DFT code (98 atoms): 393 s on 16 vCPUs (AMD EPYC)."]}